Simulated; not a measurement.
{"series": "Zn in place of Si at the dislocations of Si", "what_changes": "the dislocation", "about": "These values are gathered from the members' own records, and the series may have further members that aren't given here. A pair of members is compared in the methods that have both. The methods disagree on it if two put it in opposite orders, each by more than any stated margin, and it's otherwise too close to tell if one is within that margin. Signs are counted likewise. A percentage is null where the mean size is within the margin. Agreement between methods doesn't show that they're right.", "quantities": [{"quantity": "the binding energy at the best place found, with the Fermi level at mid-gap unless a note says otherwise, in eV (positive for attraction)", "methods_and_checks": ["Plane-wave PAW DFT, on periodic arrays of dislocations 1 to 4 nm apart. r²SCAN relaxed the structures, and the other methods are single points. This kind of calculation missed its small check against measurements. In Si, r²SCAN binds neutral O 44% and neutral B 90% more strongly than measured, and neutral Au 53% more weakly, though measurements average over sites. A weaker check of sites, mostly against images of nitride alloys, passed with 9 of 10: in eight cases in GaN, AlN and diamond (four from one experiment) r²SCAN puts the solute on the observed side of the core, as its size alone would, and in GaN it picks the dislocation that gathers more Al, but not the one that gathers more Mg. Binding energies in other hosts, and the charge levels, are unchecked."], "members": [{"member": "30° Shockley partial", "note": "Its charge is 0 at the core and −1 in the perfect crystal.", "r²SCAN": 0.82, "HSE06": 0.88, "dielectric-dependent r²SCAN hybrid": 0.82}, {"member": "90° Shockley partial (double period)", "note": "Its charge is 0 at the core and −1 in the perfect crystal.", "r²SCAN": 0.8, "HSE06": 0.87, "dielectric-dependent r²SCAN hybrid": 0.81}, {"member": "90° Shockley partial (single period)", "note": "Its charge is 0 at the core and −1 in the perfect crystal. Its record lists doubts.", "r²SCAN": 1.07, "HSE06": 1.23, "dielectric-dependent r²SCAN hybrid": 1.12}, {"member": "Frank partial of interstitial type", "note": "Its charge is 0 at the core and −1 in the perfect crystal.", "r²SCAN": 1.87, "HSE06": 2.13, "dielectric-dependent r²SCAN hybrid": 1.97}, {"member": "Frank partial of vacancy type", "note": "Its charge is 0 at the core and −1 in the perfect crystal.", "r²SCAN": 2.05, "HSE06": 2.32, "dielectric-dependent r²SCAN hybrid": 2.15}, {"member": "perfect 60° dislocation (glide set)", "note": "Its charge is 0 at the core and −1 in the perfect crystal. In r²SCAN the clean cell would itself take up charge at that Fermi level, so the neutral line isn't the true reference there.", "r²SCAN": 1.07, "HSE06": 1.21, "dielectric-dependent r²SCAN hybrid": 1.11}, {"member": "Lomer edge dislocation", "note": "Its charge is −2 at the core and −1 in the perfect crystal. Its record lists doubts.", "r²SCAN": 1.15, "HSE06": 1.28, "dielectric-dependent r²SCAN hybrid": 1.21}, {"member": "perfect screw dislocation (glide set)", "note": "Its charge is 0 at the core and −1 in the perfect crystal.", "r²SCAN": 0.87, "HSE06": 0.94, "dielectric-dependent r²SCAN hybrid": 0.88}], "agreement": {"margin": 0.03, "all methods": {"on_each_member's_sign": {"agree": 8, "disagree": 0}, "on_each_pair's_order": {"agree": 26, "disagree": 0, "too_close_to_tell": 2}}, "HSE06 against r²SCAN": {"on_each_member's_sign": {"agree": 8, "disagree": 0}, "on_each_pair's_order": {"agree": 26, "disagree": 0, "too_close_to_tell": 2}, "mean_difference": 0.145, "mean_absolute_difference_as_percent_of_the_mean_size": 12.0, "mean_absolute_difference_in_changes_between_members_as_percent_of_their_mean_size": 18.2}, "dielectric-dependent r²SCAN hybrid against r²SCAN": {"on_each_member's_sign": {"agree": 8, "disagree": 0}, "on_each_pair's_order": {"agree": 26, "disagree": 0, "too_close_to_tell": 2}, "mean_difference": 0.0463, "mean_absolute_difference_as_percent_of_the_mean_size": 3.8, "mean_absolute_difference_in_changes_between_members_as_percent_of_their_mean_size": 8.8}}}]}